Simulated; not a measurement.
{"formula": "RbLiThS3", "space_group": "Cmcm", "property": "barrier to an ion's migration", "of": {"ion": "Li", "charge": 1, "mechanism": "interstitial", "path": "the easiest"}, "method": {"name": "r²SCAN+rVV10 in a supercell, on paths from nudged elastic bands in the learned potential PET-MAD", "program": "The DFT code, with UPET 0.3.1 and ASE 3.30 for the paths", "known_error": "For insulators' own interstitials we have compared only four barriers with measurements, and plain r²SCAN was 0.2 to 0.4 eV too low for F in three fluorites, and 0.06 for Ag in AgBr."}, "notes": ["The barrier is the least energy, above the lowest form of one isolated interstitial, at which the hops that were found join into an endless path. The energy to make the interstitial, its binding to other defects, and zero-point motion are left out.", "The supercell has 60 atoms and repeats every 10.8 Å, with the crystal's lattice held. The interstitial is made by adding Li⁺, against a uniform background charge, so no polaron goes with it.", "The potential's own figures, the hops' lengths, the neighbours at the saddle and the size corrections come from structures that the learned potential PET-MAD relaxed and DFT didn't. The potential was trained on r²SCAN, and has no notion of charge.", "Each energy has its own size correction, for the strain between the defect and its periodic copies, which the potential finds in a cell of 240 atoms.", "The search follows a limited number of forms and hops, and can miss a lower path.", "Fixed settings of the search for hops, unless a run says otherwise: BFGS relaxes the defect's forms to 0.015 eV/Å or for 150 steps, whichever comes first. Each hop is first relaxed halfway along, in up to 5 of the roomiest ways past the atoms in between. Only hops that may bear on a barrier, and a few more, get a band, by one of those ways. Another way gets one only if its middle lies below that band's top, so a lower way can be missed. A band starts with 5 to 9 images between its ends, and has springs of 1 eV/Å² and the improved tangent. FIRE moves it to 0.3 eV/Å or for 25 steps, and then, with its top image climbing and looser limits for the others, to 0.04 eV/Å or for 80 steps. A band that passes a resting place is split there. A top image that hasn't settled is then moved on its own, by BFGS. A hop is given up if its ends relax to other places, if over 0.12 eV/Å is left on its top image, or if an atom jumps over 2.2 Å between images. In a larger cell BFGS relaxes each form and saddle to 0.01 eV/Å or for 110 steps, with a saddle kept from moving along its unstable mode, or along its band if none is found. It counts as lost there if its fastest atom's distance to one of its 4 nearest neighbours changes by over 0.3 Å. Any band still running 120 minutes into the search is stopped, and so is any relaxation at 180 minutes.", "Fixed settings of the denser bands in PET-MAD: up to 12 hops that still have no saddle, and may decide the easiest path or the barrier that was asked for, get such bands from two starts, and keep the lower. Those have 7 to 35 images between their ends, whatever number the run has set, and springs of 5 eV/Å². FIRE moves them whole for up to 250 steps, and only then do their top images climb, by BFGS. They are given up 220 minutes into the search, and in this potential the search's other two limits on time are 180 minutes longer than usual.", "Fixed settings of DFT's correction of a hop: it takes up to 10 quasi-Newton steps, which start from the potential's force constants and move no atom over 0.2 Å. They end once the next is predicted to change the energy by under 0.02 eV, or 0.06 after the last that is allowed, and that change is added. A saddle whose first forces reach 0.15 eV/Å (rms) is also tested by a step off it, if any step is left.", "The values leave out spin–orbit coupling.", "The remaining notes are on the crystal's structure and ground state.", "The gap in r²SCAN+rVV10 is typically 20 to 30% too narrow, by our tests."], "caution": "Some of these results are doubtful; see the notes after them.", "values": {"barrier_eV": 0.31, "path_crosses_the_crystal": "along a", "hops_calculated_in_DFT": [{"between": "two like interstitial sites", "length_Å": 2.29, "saddle_above_the_lowest_form_eV": 0.31}], "neighbours_of_the_moving_ion": {"at_the_limiting_saddle": "2 S at 2.21 Å and 2 Rb at 3.26 to 3.29 Å", "nearest_other_atom_there": "S at 3.60 Å", "nearest_S_there_had_they_not_moved": "2.15 Å"}, "size_correction_in_the_barrier_eV": -0.01, "by_the_learned_potential_alone": {"barrier_eV": 0.34, "energies_along_the_limiting_hop_without_size_correction_eV": [0.0, 0.1, 0.26, 0.34, 0.28, 0.11, 0.01], "limiting_hop_bows_by_Å": 0.0}}, "structure": {"cell": {"a": 4.193, "b": 14.026, "c": 10.802}, "sites": [["Rb", "4c", 0, 0.2603, 0.25], ["Li", "4c", 0, 0.5389, 0.25], ["Th", "4a", 0, 0, 0], ["S", "4c", 0, 0.9479, 0.25], ["S", "8f", 0, 0.3765, 0.5569]], "relaxed_in": "r²SCAN+rVV10", "starting_structure": "a calculated one from the Open Quantum Materials Database"}, "ground_state": {"method": "r²SCAN+rVV10", "program": "dft", "energy_above_hull_meV_per_atom": 0, "magnetic_order": "none"}, "notes_on_the_results": {"notes": ["As the potential relaxes it, without DFT, the interstitial is at (0.00, 0.22, 0.00), with 3 S at 2.31 to 2.42 Å, 3 Rb at 3.17 to 3.63 Å and 1 Th at 3.28 Å.", "For the interstitial and the saddle, DFT's energy is that of a structure which the potential relaxed and DFT didn't, since DFT's forces on it were already small.", "On the potential's interstitial and saddle, r²SCAN+rVV10 found forces of 0.04 eV/Å (rms), for which the change from relaxing, under 0.02 eV, was only estimated.", "Of 12 candidate hops, the potential has a finished band for 10. With no correction for the cell's size, it has the limiting hop's top at 0.34 eV. The lowest hops that this calculation left to the potential are one of 5.48 Å along c, with its top at 1.08 eV; one in which 2 atoms move together, by 4.98 and 4.21 Å, at 1.32 eV; one in which 2 atoms move together, by 4.21 and 4.21 Å, at 1.43 eV. Those with no finished band include one of 5.87 Å, whose roughly relaxed middle lies at 1.10 eV.", "Joining hops into one network in all three directions takes 1.32 eV, by a calculation that rests partly on structures which only the potential relaxed.", "To the potential this lattice is squeezed, with a mean pressure of 1.0 GPa, which can shift its own values.", "In the supercell the potential has 0.34 eV for the saddle that limits its own easiest path, and on the same structures, with no atom moved, a second potential, PET-OMat, has 0.31 eV."]}, "run_times": {"this_property": ["The learned potential PET-MAD, relaxations and nudged elastic bands for an interstitial's hops, then single points of the smaller cell in PET-OMat (61 atoms, at least 10 paths, minima and saddles relaxed again with 241 atoms): 36 min on 16 vCPUs (AMD EPYC).", "The learned potential PET-MAD, finite-difference Hessian to precondition DFT's steps, 2 runs (61 atoms): 41 to 42 s each on 4 vCPUs (AMD EPYC).", "r²SCAN+rVV10 single point, 2 runs (61 atoms, 1 k-point, charged cell): 59 to 60 s each on 4 vCPUs (Intel Xeon).", "Together these used 9.9 vCPU-hours."]}}